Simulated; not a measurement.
{"formula": "La4As3Se", "space_group": "P2/c", "property": "electric field gradients and quadrupole couplings", "method": {"name": "r²SCAN+rVV10", "program": "dft", "known_error": "In our tests on 74 crystals, 83 quadrupole couplings of various elements lay typically 10% from the measured ones, and within 25% four times in five, though small ones can be far off."}, "notes": ["The gradients are for atoms at rest. Vzz is the tensor's principal value of largest size. A coupling is the size of eQVzz/h, for the isotope's tabulated quadrupole moment Q (Stone, IAEA, INDC(NDS)-0833, 2021). A site's number counts its element's sites in the structure's order."], "caution": "Some of these results are doubtful; see the notes after them.", "structure": {"cell": {"a": 7.529, "b": 8.702, "c": 7.536, "beta": 109.46}, "sites": [["La", "4g", 0.2438, 0.1286, 0.0007], ["La", "4g", 0.248, 0.3784, 0.497], ["As", "2e", 0, 0.1237, 0.25], ["As", "2e", 0, 0.6264, 0.25], ["As", "2f", 0.5, 0.3735, 0.25], ["Se", "2f", 0.5, 0.8761, 0.25]], "relaxed_in": "r²SCAN+rVV10", "starting_structure": "a guess, made by putting other elements into another crystal's structure, and relaxing or resizing it with learned potentials"}, "values": {"sites": {"La1": {"Vzz_1e21_V_per_m2": -3.83, "asymmetry": 0.2, "isotope": "139La", "quadrupole_coupling_size_MHz": 19.1, "highest_NQR_line_MHz": 4.08}, "La2": {"Vzz_1e21_V_per_m2": 3.79, "asymmetry": 0.17, "isotope": "139La", "quadrupole_coupling_size_MHz": 18.9, "highest_NQR_line_MHz": 4.03}, "As1": {"Vzz_1e21_V_per_m2": -1.74, "asymmetry": 0.67, "Vzz_axis": "towards a neighbouring La", "isotope": "75As", "quadrupole_coupling_size_MHz": 13.1, "highest_NQR_line_MHz": 7.01}, "As2": {"Vzz_1e21_V_per_m2": 1.68, "asymmetry": 0.01, "Vzz_axis": "towards a neighbouring La", "isotope": "75As", "quadrupole_coupling_size_MHz": 12.6, "highest_NQR_line_MHz": 6.32}, "As3": {"Vzz_1e21_V_per_m2": -0.73, "asymmetry": 0.64, "Vzz_axis": "at 53° to its shortest bond (to La)", "isotope": "75As", "quadrupole_coupling_size_MHz": 5.46, "highest_NQR_line_MHz": 2.91}, "Se": {"Vzz_1e21_V_per_m2": 0.6, "asymmetry": 0.51}}}, "ground_state": {"method": "r²SCAN+rVV10", "program": "dft", "energy_above_hull_meV_per_atom": 0, "magnetic_order": "none"}, "notes_on_the_results": {"notes": ["By Löwdin's projections, As1's p orbital along the axis of Vzz holds 1.33 electrons, and the two across it 1.32 each on average; As2's p orbital along the axis of Vzz holds 1.32 electrons, and the two across it 1.32 each on average; As3's p orbital along the axis of Vzz holds 1.32 electrons, and the two across it 1.32 each on average. These counts move charge from anions to cations, so they compare only between sites with like neighbours, and to about 0.03 electron. In our tests an imbalance of under 0.2 electron followed the gradient poorly.", "At La1, La2 and Se, a coarser mesh of k-points may change the gradient by up to a quarter, or by 0.04 × 10²¹ V/m² where it is small."]}, "run_times": {"this_property": ["r²SCAN+rVV10 single point with electric field gradients, 2 runs (16 atoms): 35 s (192 k-points) and 45 s (432 k-points) on 16 vCPUs (Intel Xeon).", "r²SCAN+rVV10 single point (16 atoms, 192 k-points): 37 s on 16 vCPUs (AMD EPYC).", "Together these used 31 vCPU-minutes."]}}